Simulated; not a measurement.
{"formula": "GdNiCuSi2", "space_group": "I-4m2", "property": "Mössbauer parameters", "of": {"nucleus": "155Gd"}, "method": {"name": "r²SCAN", "program": "dft", "known_error": "In our tests its isomer shifts missed 17 measured ones by 0.02 mm/s on average, of a range of 0.7."}, "notes": ["The parameters are for atoms at rest. Velocities are for the γ ray of 86.5 keV. The coupling is eQVzz, for the ground level's tabulated quadrupole moment Q of +1270 mb (Stone, IAEA, INDC(NDS)-0833, 2021).", "The isomer shift is against a source in SmPd₃, from the density at the nucleus by a straight line that is fitted to the measured shifts of 17 sites. Thirteen of those sites are in closely related silicides, and none is in an oxide. In our tests on three metals, Vzz was 0.4 to 1.6 times the measured one.", "Spin–orbit coupling is left out, which can move the gradients at and beside Gd. In our tests it moved some heavy elements' by next to nothing, and Bi's in Bi₂Se₃ by over half.", "The gradients are those of the magnetic state, whose order, uneven filling of the orbitals or slight distortion can give a site a gradient or an asymmetry that the structure's symmetry forbids.", "The remaining notes are on the crystal's structure and ground state.", "r²SCAN can choose the wrong magnetic order in a metal."], "values": {"sites": {"Gd": {"isomer_shift_mm_per_s": 0.54, "quadrupole_coupling_mm_per_s": 0.39, "Vzz_1e21_V_per_m2": 0.88, "asymmetry": 0, "Vzz_axis": "along c"}}}, "structure": {"cell": {"a": 3.982, "c": 9.685}, "sites": [["Gd", "2a", 0, 0, 0], ["Ni", "2c", 0, 0.5, 0.25], ["Cu", "2d", 0, 0.5, 0.75], ["Si", "4e", 0, 0, 0.3759]], "relaxed_in": "r²SCAN", "starting_structure": "a calculated one from the Open Quantum Materials Database"}, "ground_state": {"method": "r²SCAN", "program": "dft", "energy_above_hull_meV_per_atom": 6, "magnetic_order": "antiferromagnetic"}, "notes_on_the_results": {"notes": ["No hyperfine field is given, since in our tests at Eu and Gd its contact part was 3 to 8 times the whole measured field."]}, "run_times": {"this_property": ["r²SCAN single point with electric field gradients, 2 runs (10 atoms, spin-polarised): 53 s (1,280 k-points) and 87 s (2,560 k-points) on 16 vCPUs (Intel Xeon)."]}}